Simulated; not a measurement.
{"formula": "YbNiGe", "space_group": "Pnma", "property": "electric field gradients and quadrupole couplings", "method": {"name": "r²SCAN", "program": "our DFT code", "known_error": "In our tests on 74 crystals, 83 quadrupole couplings of various elements lay typically 10% from the measured ones, and within 25% four times in five, though small ones can be far off."}, "notes": ["The gradients are for atoms at rest. Vzz is the tensor's principal value of largest size. A coupling is the size of eQVzz/h, for the isotope's tabulated quadrupole moment Q (Stone, IAEA, INDC(NDS)-0833, 2021).", "Spin–orbit coupling is left out, which can move the gradients at and beside Yb. In our tests it moved some heavy elements' by next to nothing, and Bi's in Bi₂Se₃ by over half.", "The gradient at Ni is less sure than the known error says. In our repeats of gradients over 0.3 × 10²¹ V/m² that passed our other checks, our DFT code's and VASP's sizes differed by over a quarter at 17 of 48 sites of Ni and 12 of 44 of Ir, against 4% of all others.", "The remaining notes are on the crystal's structure and ground state.", "r²SCAN binds trivalent Yb too weakly, by about 0.6 eV for each Yb atom beyond its usual error, and divalent YbCl₂ by 0.4, in our tests against measurement. It also puts Yb's filled 4f levels too high, which narrows the gap of a compound of divalent Yb or closes it."], "caution": "Some of these results are doubtful; see the notes after them.", "values": {"sites": {"Yb": {"Vzz_1e21_V_per_m2": null}, "Ni": {"Vzz_1e21_V_per_m2": 3.06, "asymmetry": 0.17, "isotope": "61Ni", "quadrupole_coupling_size_MHz": 12.0, "highest_NQR_line_MHz": 6.02}, "Ge": {"Vzz_1e21_V_per_m2": 5.87, "asymmetry": 0.32, "Vzz_axis": "along a (towards a neighbouring Ni)", "isotope": "73Ge", "quadrupole_coupling_size_MHz": 27.8, "highest_NQR_line_MHz": 4.6}}}, "structure": {"cell": {"a": 6.888, "b": 4.216, "c": 7.095}, "sites": [["Yb", "4c", 0.0089, 0.25, 0.1992], ["Ni", "4c", 0.3145, 0.25, 0.9165], ["Ge", "4c", 0.1919, 0.25, 0.589]], "relaxed_in": "r²SCAN", "starting_structure": "a calculated one from the Materials Project"}, "ground_state": {"method": "r²SCAN", "program": "our DFT code", "energy_above_hull_meV_per_atom": 0, "magnetic_order": "none"}, "notes_on_the_results": {"notes": ["In 10²¹ V/m², Vzz comes out as +6.67 (asymmetry 0.57) at Yb. That isn't given as a value, since the f shell may be partly filled, and this calculation can't be relied on for which of its orbitals are filled.", "By Löwdin's projections, Ge's p orbital along the axis of Vzz holds 0.99 electrons, and the two across it 1.05 each on average. These counts move charge from anions to cations, so they compare only between sites with like neighbours, and to about 0.03 electron. In our tests an imbalance of under 0.2 electron followed the gradient poorly.", "At Ni, a coarser mesh of k-points may change the gradient by up to a quarter, or by 0.04 × 10²¹ V/m² where it is small.", "The remaining notes are on the crystal's structure and ground state.", "Learned potentials relaxed some other structures of this formula and put them higher, and DFT didn't calculate them, so one may still be lower.", "Spin–orbit coupling takes the ground state's density of states at the Fermi level from 1.08 to 1.83 per eV per atom. So large a change may come from a sharp peak, and is then unreliable."]}, "run_times": {"this_property": ["Our DFT code, r²SCAN single point with electric field gradients (12 atoms, 924 k-points): 31 s on 16 vCPUs (AMD EPYC).", "Our DFT code, r²SCAN single point with electric field gradients (12 atoms, 400 k-points): 54 s on 4 vCPUs (AMD EPYC).", "Our DFT code, r²SCAN single point (12 atoms, 400 k-points): 71 s on 4 vCPUs (AMD EPYC).", "Together these used 17 vCPU-minutes."]}}